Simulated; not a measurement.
{"formula": "Ti3Mn2Pt", "space_group": "P4/mmm", "property": "electron–phonon coupling and superconductivity", "method": {"name": "Harmonic phonons and their coupling to the electrons by linear response in PBEsol, with spin–orbit coupling, and then the isotropic Eliashberg equations, with an assumed μ* of 0.13, the conventional value (arXiv:cond-mat/9604124), which we take at the phonons' root mean square energy", "program": "dft", "known_error": "In our tests on 11 heavy superconductors it gave 0.4 to 3.4 times the measured transition temperatures, and typically 0.8 times."}, "notes": ["The mesh of phonons stands for a supercell 12 Å wide. The electrons' smearing of 0.4 eV, with which the phonons were calculated, can hide a weak charge-density wave. For the sums over the Fermi surface, the phonons and their coupling were interpolated onto a much denser mesh.", "With an eighth of the points on the mesh for the Fermi surface, λ comes out within 1%. The full mesh's density of states is within 3% of the converged one. The phonons' own mesh wasn't refined. At q = (0, 0, 0.5), q = (0.5, 0, 0.5) and q = (0.5, 0.5, 0.5) in the reciprocal axes of the cell that is given, where a distortion would double the primitive cell, the phonons are merely interpolated, so an instability there could be missed.", "A transition temperature of zero means that none was found down to 0.1 K.", "It's in PBEsol since we don't run r²SCAN's linear response with spin–orbit coupling."], "caution": "Some of these results are doubtful; see the notes after them.", "structure": {"cell": {"a": 3.022, "c": 9.089}, "sites": [["Ti", "1a", 0, 0, 0], ["Ti", "2g", 0, 0, 0.3136], ["Mn", "2h", 0.5, 0.5, 0.1673], ["Pt", "1d", 0.5, 0.5, 0.5]], "relaxed_in": "r²SCAN", "starting_structure": "a calculated one from the Open Quantum Materials Database"}, "values": {"electron_phonon_coupling_lambda": 0.29, "lambda_by_the_element_that_moves": {"Ti": 0.11, "Mn": 0.13, "Pt": 0.05}, "three_lowest_branches_share_of_lambda_percent": 17, "most_strongly_coupled_share_of_the_zone_that_gives_half_of_lambda_percent": 13, "superconducting_temperature_K": 0.0, "superconducting_temperature_at_other_mu_star_K": {"0.10": 0, "0.16": 0}, "superconducting_temperature_anisotropic_K": 0.0, "sommerfeld_coefficient_with_phonon_enhancement_mJ_per_K2_per_mol_of_formula_units": 8.4, "states_of_both_spins_at_fermi_level_per_eV_per_atom": 0.46, "plasma_energy_eV": 3.1, "root_mean_square_fermi_speed_1e6_m_per_s": 0.33, "coupling_weighted_logarithmic_mean_phonon_energy_meV": 21, "coupling_weighted_root_mean_square_phonon_energy_meV": 25, "lambda_times_mean_square_phonon_energy_meV2": 180, "phonon_energy_below_which_half_of_lambda_lies_meV": 25, "highest_phonon_energy_meV": 46}, "ground_state": {"method": "r²SCAN", "program": "dft", "energy_above_hull_meV_per_atom": 15, "magnetic_order": "none"}, "notes_on_the_results": {"notes": ["The values aren't for the structure given, but for the one to which it relaxes again in PBEsol without spin–orbit coupling, where its volume is 2.3% smaller."]}, "run_times": {"this_property": ["PBEsol single point, 2 runs (6 atoms): 12 s (128 k-points) and 17 s (1,024 k-points) on 4 vCPUs (Intel Xeon).", "PBEsol relaxation, 2 runs (6 atoms): 8 s (432 k-points, 6 steps) and 19 s (1,024 k-points, 5 steps) on 4 vCPUs (Intel Xeon).", "PBEsol+SOC DFPT electron–phonon coupling with its ground state, Boltzmann resistivity and Eliashberg equations (6 atoms, 432 k-points, 16-point q-mesh, 8,192-point fine k- and q-mesh): 75 min on 60 vCPUs (Intel Xeon).", "Together these used 75 vCPU-hours."]}}